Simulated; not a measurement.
{"material": "Mo(110) on ZrSiO₄(100) (zircon structure)", "family": "metal films on oxides and halides", "design": {"metal": "Mo(110)", "substrate": "ZrSiO4(100)"}, "interface": "Mo(110) on ZrSiO₄(100) (zircon structure)", "metal_structure": "bcc", "model": "A clean film on a clean face, at 0 K. It is strained to a common cell with at least six of its atoms to a layer, and never to a smaller one or a multiple of that, even where the two lattices match, so it usually meets the face at many different sites. The work of adhesion is the work to part them, or twice the metal's surface energy if that is less. The contact angle follows from it by the Young–Dupré equation.", "method": "r²SCAN+rVV10 with PAW at 450 eV, in the DFT code. The learned potential PET-MAD searched for the face's reconstruction and the film's placing, and DFT relaxed the lowest that it found, with the ceramic's lower half held and the film's outer layers rigid. There is no dipole correction. Each material's crystal and surface energy, and an insulator's band edges, were calculated once beforehand, and aren't among this design's timed runs.", "check_against_measurements": {"summary": "The work of adhesion was compared with published wetting, mostly read at second hand (Harding 1970, Ogino 1973, Li 1992, Gladkikh 2015, and others). Nearly all is of liquid drops, whose works were divided by 0.78, the median ratio of the liquids' measured tensions to the calculated surface energies. On 46 pairs, changes were 0.73 J/m² off, against 0.84 for predicting none, but changes of substrate alone were no better than predicting none, and Fe, Co and Ni on silica came out about 1 J/m² too low. So the least change is supported only for a change of metal. A single contact angle, fitted to all pairs, does better, at 0.60. Pairs that reacted in the laboratory were left out, though some are allowed here, such as Ti on MgO. The angle was not scored, and the height and the barrier are unchecked. Three pairs that were found later, on Y₂O₃ and BaTiO₃, were missed by 0.4 to 0.6 J/m², and leave those figures nearly as they are. Only 16 of the listed crystals were compared, so the rest are unchecked, as are films of Sb, Bi and compounds.", "properties": {"work of adhesion": {"bar": "missed, with an error in a change of 0.73 J/m² where at most 0.45 was allowed, and 73% of signs right where 80% were needed", "least_change_taken_as_resolved": "0.8 J/m²"}}, "failed": {"a work of adhesion's change between two substrates": "an error in a change of 0.68 J/m², against a bar of 0.45 and 0.60 for predicting no change"}}, "known_limit": "The work to part is the strained film's, while the metal's surface energy is the unstrained one. The contact angle, the cap on the work of adhesion and any interface energy therefore mix the two, and may be biased where the strain changes the film's area by over 5%, as it does in this cell. The size of that bias wasn't calculated.", "work_of_adhesion_J_per_m2": 1.28, "work_to_part_J_per_m2": 1.28, "work_to_part_before_sides_relax_J_per_m2": 1.74, "work_to_part_by_PET_MAD_J_per_m2": 0.93, "given_back_as_sides_relax_J_per_m2": {"film": 0.08, "ceramic": 0.38}, "contact_angle_degrees": 128, "metal_surface_energy_J_per_m2": 3.37, "ceramic_surface_energy_mean_of_both_faces_J_per_m2": 1.28, "first_layer_above_highest_ceramic_atom_angstrom": 1.95, "first_layer_to_nearest_ceramic_atom": {"Mo–O": {"least_angstrom": 2.04, "mean_angstrom": 2.74, "film_atoms": 12, "film_atoms_near_the_least": 6, "near_means_within_angstrom": 0.35}, "Mo–Zr": {"least_angstrom": 3.18, "mean_angstrom": 3.68, "film_atoms": 12, "film_atoms_near_the_least": 6, "near_means_within_angstrom": 0.35}, "Mo–Si": {"least_angstrom": 3.34, "mean_angstrom": 3.69, "film_atoms": 12, "film_atoms_near_the_least": 6, "near_means_within_angstrom": 0.35}}, "in_the_top_angstrom_of_a_cell_of_the_bare_face": "2 O", "area_angstrom2": 79.1, "film_principal_strains": [-0.0091, -0.0484], "angle_as_laid_between_film_shortest_in_plane_bond_and_face_shortest_repeat_degrees": 55.8, "k_mesh": [4, 2, 1], "electron_barrier_with_HSE06_edges_eV": 1.91, "ceramic_HSE06_gap_on_its_mesh_eV": 6.51, "barrier_range_over_the_middle_atoms_eV": 0.37, "barrier_definition": "The bulk's HSE06 conduction edge, lined up on the electrostatic potential at the slab's middle atoms, less the slab's r²SCAN+rVV10 Fermi level. The range is the span of those atoms' line-ups. That span is between single sites of a thin, relaxed slab, and isn't the mean's error. In 173 test designs the innermost atoms alone moved the mean by at most about 0.25 eV.", "bulk_HSE06_and_r2SCAN_edges_seconds_on_16_CPUs": 24, "structure_relaxed_by_PET_MAD": {"cell_angstrom": [[5.982, 0.0, 0.0], [0.0, 13.215, 0.0], [0.0, 0.0, 28.654]], "elements": ["O", "O", "O", "O", "Zr", "Zr", "Si", "Si", "O", "O", "O", "O", "Zr", "Zr", "Si", "Si", "O", "O", "O", "O", "O", "O", "O", "O", "O", "O", "O", "O", "Zr", "Zr", "Si", "Si", "O", "O", "O", "O", "Zr", "Zr", "Si", "Si", "O", "O", "O", "O", "O", "O", "O", "O", "O", "O", "O", "O", "Zr", "Zr", "Si", "Si", "O", "O", "O", "O", "Zr", "Zr", "Si", "Si", "O", "O", "O", "O", "O", "O", "O", "O", "Mo", "Mo", "Mo", "Mo", "Mo", "Mo", "Mo", "Mo", "Mo", "Mo", "Mo", "Mo", "Mo", "Mo", "Mo", "Mo", "Mo", "Mo", "Mo", "Mo", "Mo", "Mo", "Mo", "Mo", "Mo", "Mo", "Mo", "Mo", "Mo", "Mo", "Mo", "Mo", "Mo", "Mo", "Mo", "Mo", "Mo", "Mo", "Mo", "Mo", "Mo", "Mo", "Mo", "Mo", "Mo", "Mo", "Mo", "Mo"], "positions_angstrom": [[2.499, 1.65, 5.501], [2.499, 8.258, 5.501], [3.483, 4.954, 5.5], [3.483, 11.562, 5.5], [5.163, 4.954, 6.722], [5.163, 11.561, 6.722], [3.704, 1.65, 6.563], [3.704, 8.258, 6.563], [4.842, 2.841, 6.546], [4.842, 9.449, 6.546], [4.843, 0.46, 6.547], [4.843, 7.068, 6.547], [0.819, 1.65, 6.723], [0.819, 8.258, 6.723], [2.278, 4.953, 6.563], [2.278, 11.56, 6.563], [1.141, 6.144, 6.547], [1.141, 12.751, 6.547], [1.14, 3.763, 6.546], [1.14, 10.371, 6.546], [2.723, 1.651, 7.91], [2.723, 8.258, 7.91], [3.261, 4.954, 7.909], [3.261, 11.562, 7.909], [5.646, 4.955, 8.768], [5.646, 11.562, 8.768], [0.336, 1.653, 8.768], [0.336, 8.26, 8.768], [2.243, 1.652, 9.986], [2.243, 8.259, 9.986], [0.748, 4.956, 9.986], [0.748, 11.563, 9.986], [1.818, 6.174, 9.986], [1.818, 12.781, 9.986], [1.818, 3.737, 9.986], [1.818, 10.345, 9.986], [3.739, 4.956, 9.986], [3.739, 11.563, 9.986], [5.235, 1.652, 9.986], [5.235, 8.259, 9.986], [4.164, 2.87, 9.986], [4.164, 9.478, 9.986], [4.164, 0.434, 9.986], [4.164, 7.041, 9.986], [5.683, 4.955, 11.234], [5.672, 11.564, 11.233], [0.298, 1.65, 11.238], [0.298, 8.264, 11.238], [2.652, 1.632, 12.118], [2.652, 8.28, 12.118], [3.357, 4.96, 12.141], [3.312, 11.566, 12.038], [5.282, 4.957, 13.32], [5.217, 11.565, 13.307], [3.718, 1.659, 13.327], [3.718, 8.255, 13.325], [4.783, 2.883, 13.277], [4.794, 9.468, 13.407], [4.798, 0.448, 13.405], [4.788, 7.035, 13.274], [0.719, 1.651, 13.31], [0.717, 8.264, 13.309], [2.272, 4.961, 13.327], [2.21, 11.564, 13.212], [1.193, 6.175, 13.302], [1.153, 12.785, 13.25], [1.2, 3.741, 13.305], [1.153, 10.343, 13.247], [2.624, 1.646, 14.554], [2.624, 8.261, 14.553], [3.273, 4.979, 14.64], [3.324, 11.567, 14.377], [6.146, 15.992, 16.466], [7.604, 18.156, 16.458], [6.329, 11.554, 16.473], [7.794, 13.754, 16.365], [9.15, 15.961, 16.397], [4.66, 18.154, 16.38], [6.149, 7.107, 16.463], [7.8, 9.352, 16.366], [9.293, 11.552, 16.381], [4.866, 13.735, 16.404], [9.151, 7.137, 16.384], [4.87, 9.36, 16.404], [4.737, 15.969, 18.612], [6.237, 18.16, 18.691], [4.764, 11.551, 18.638], [6.239, 13.756, 18.617], [7.737, 15.946, 18.612], [9.229, 18.159, 18.641], [4.736, 7.133, 18.608], [6.24, 9.346, 18.615], [7.757, 11.551, 18.646], [9.235, 13.751, 18.61], [7.737, 7.157, 18.607], [9.236, 9.35, 18.608], [6.24, 15.956, 20.931], [7.736, 18.158, 20.931], [6.24, 11.551, 20.931], [7.736, 13.753, 20.931], [9.232, 15.956, 20.931], [4.745, 18.158, 20.931], [6.24, 7.146, 20.931], [7.736, 9.348, 20.931], [9.232, 11.551, 20.931], [4.745, 13.753, 20.931], [9.232, 7.146, 20.931], [4.745, 9.348, 20.931], [4.745, 15.956, 23.154], [6.24, 18.158, 23.154], [4.745, 11.551, 23.154], [6.24, 13.754, 23.154], [7.736, 15.956, 23.154], [9.232, 18.158, 23.154], [4.745, 7.146, 23.154], [6.24, 9.349, 23.154], [7.736, 11.551, 23.154], [9.232, 13.754, 23.154], [7.736, 7.146, 23.154], [9.232, 9.349, 23.154]]}, "structure_relaxed_by_DFT": {"cell_angstrom": [[5.982, 0.0, 0.0], [0.0, 13.215, 0.0], [0.0, 0.0, 28.654]], "elements": ["O", "O", "O", "O", "Zr", "Zr", "Si", "Si", "O", "O", "O", "O", "Zr", "Zr", "Si", "Si", "O", "O", "O", "O", "O", "O", "O", "O", "O", "O", "O", "O", "Zr", "Zr", "Si", "Si", "O", "O", "O", "O", "Zr", "Zr", "Si", "Si", "O", "O", "O", "O", "O", "O", "O", "O", "O", "O", "O", "O", "Zr", "Zr", "Si", "Si", "O", "O", "O", "O", "Zr", "Zr", "Si", "Si", "O", "O", "O", "O", "O", "O", "O", "O", "Mo", "Mo", "Mo", "Mo", "Mo", "Mo", "Mo", "Mo", "Mo", "Mo", "Mo", "Mo", "Mo", "Mo", "Mo", "Mo", "Mo", "Mo", "Mo", "Mo", "Mo", "Mo", "Mo", "Mo", "Mo", "Mo", "Mo", "Mo", "Mo", "Mo", "Mo", "Mo", "Mo", "Mo", "Mo", "Mo", "Mo", "Mo", "Mo", "Mo", "Mo", "Mo", "Mo", "Mo", "Mo", "Mo", "Mo", "Mo"], "positions_angstrom": [[2.499, 1.65, 5.501], [2.499, 8.258, 5.501], [3.483, 4.954, 5.5], [3.483, 11.562, 5.5], [5.163, 4.954, 6.722], [5.163, 11.561, 6.722], [3.704, 1.65, 6.563], [3.704, 8.258, 6.563], [4.842, 2.841, 6.546], [4.842, 9.449, 6.546], [4.843, 0.46, 6.547], [4.843, 7.068, 6.547], [0.819, 1.65, 6.723], [0.819, 8.258, 6.723], [2.278, 4.953, 6.563], [2.278, 11.56, 6.563], [1.141, 6.144, 6.547], [1.141, 12.751, 6.547], [1.14, 3.763, 6.546], [1.14, 10.371, 6.546], [2.723, 1.651, 7.91], [2.723, 8.258, 7.91], [3.261, 4.954, 7.909], [3.261, 11.562, 7.909], [5.646, 4.955, 8.768], [5.646, 11.562, 8.768], [0.336, 1.653, 8.768], [0.336, 8.26, 8.768], [2.243, 1.652, 9.986], [2.243, 8.259, 9.986], [0.748, 4.956, 9.986], [0.748, 11.563, 9.986], [1.818, 6.174, 9.986], [1.818, 12.781, 9.986], [1.818, 3.737, 9.986], [1.818, 10.345, 9.986], [3.739, 4.956, 9.986], [3.739, 11.563, 9.986], [5.235, 1.652, 9.986], [5.235, 8.259, 9.986], [4.164, 2.87, 9.986], [4.164, 9.478, 9.986], [4.164, 0.434, 9.986], [4.164, 7.041, 9.986], [5.667, 4.955, 11.206], [5.661, 11.564, 11.209], [0.319, 1.651, 11.21], [0.319, 8.263, 11.209], [2.666, 1.64, 12.091], [2.665, 8.279, 12.09], [3.326, 4.957, 12.074], [3.311, 11.565, 12.021], [5.245, 4.962, 13.299], [5.215, 11.567, 13.308], [3.738, 1.656, 13.305], [3.736, 8.262, 13.303], [4.808, 2.875, 13.255], [4.806, 9.478, 13.361], [4.809, 0.44, 13.359], [4.809, 7.046, 13.248], [0.749, 1.661, 13.306], [0.746, 8.258, 13.304], [2.274, 4.964, 13.302], [2.217, 11.566, 13.213], [1.193, 6.179, 13.29], [1.163, 12.792, 13.24], [1.2, 3.742, 13.302], [1.162, 10.341, 13.24], [2.64, 1.656, 14.531], [2.638, 8.251, 14.529], [3.387, 4.986, 14.516], [3.336, 11.566, 14.379], [6.147, 15.976, 16.521], [7.661, 18.147, 16.588], [6.297, 11.542, 16.541], [7.774, 13.746, 16.42], [9.146, 15.921, 16.453], [4.621, 18.148, 16.412], [6.149, 7.108, 16.517], [7.779, 9.339, 16.42], [9.269, 11.542, 16.422], [4.827, 13.73, 16.506], [9.146, 7.157, 16.433], [4.828, 9.353, 16.505], [4.731, 15.967, 18.684], [6.232, 18.15, 18.728], [4.752, 11.542, 18.72], [6.234, 13.746, 18.676], [7.726, 15.936, 18.691], [9.218, 18.15, 18.715], [4.731, 7.117, 18.677], [6.235, 9.338, 18.676], [7.744, 11.542, 18.712], [9.23, 13.741, 18.666], [7.727, 7.148, 18.685], [9.231, 9.341, 18.665], [6.236, 15.948, 20.97], [7.732, 18.15, 20.97], [6.236, 11.543, 20.97], [7.732, 13.745, 20.97], [9.228, 15.948, 20.97], [4.741, 18.15, 20.97], [6.236, 7.138, 20.97], [7.732, 9.34, 20.97], [9.228, 11.543, 20.97], [4.741, 13.745, 20.97], [9.228, 7.138, 20.97], [4.741, 9.34, 20.97], [4.741, 15.948, 23.193], [6.236, 18.15, 23.193], [4.741, 11.543, 23.193], [6.236, 13.745, 23.193], [7.732, 15.948, 23.193], [9.228, 18.15, 23.193], [4.741, 7.138, 23.193], [6.236, 9.34, 23.193], [7.732, 11.543, 23.193], [9.228, 13.745, 23.193], [7.732, 7.138, 23.193], [9.228, 9.34, 23.193]]}, "run_times": ["search of a film's placings with PET-MAD (120 atoms): 77 s on 16 vCPUs (AMD EPYC).", "r²SCAN+rVV10 relaxation of a slab, 5 runs (48 to 120 atoms): 31 to 233 s each on 16 vCPUs (AMD EPYC, Intel Xeon).", "r²SCAN+rVV10 levels of a slab (120 atoms): 156 s on 16 vCPUs (Intel Xeon)."]}